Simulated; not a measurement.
{"material": "amorphous Al₈₀Ge₂₀ oxide", "nominal_atomic_percent": {"Al": 30.77, "Ge": 7.69, "O": 61.54}, "how_its_cells_were_made": "The learned potential PET-MAD-S 1.6 cooled 6 melts of about 98 atoms (starting temperature 3000 to 3600 K) at 67 to 79 K/ps, with its pressure corrected to DFT's, to 45% of their starting temperature, and then to 300 K in a few ps. VASP, in r²SCAN+rVV10 without spin, then relaxed each glass's atoms and volume at 0 K. Springs kept the hot anions from pairing. So fast a quench leaves more disorder than a real glass has, and the composition may really crystallise or unmix.", "cell": "Number 1 of 6. One cell's values scatter about the glass's.", "atoms_in_the_cell": {"Al": 30, "Ge": 8, "O": 61}, "structure": {"method": "A learned potential's quench, last relaxed in r²SCAN+rVV10 by our DFT code.", "cubic_cell_side_angstrom": 10.495, "positions_angstrom": {"Al": [[6.74, 1.28, 6.9], [6.17, 9.43, 0.12], [4.49, 5.48, 9.88], [5.21, 8.93, 3.38], [7.26, 7.75, 4.6], [6.75, 0.88, 1.93], [6.66, 8.58, 7.48], [9.23, 5.01, 7.27], [1.44, 10.23, 7.22], [9.09, 0.49, 7.59], [2.55, 9.48, 4.0], [9.16, 3.55, 1.21], [5.57, 3.29, 3.41], [0.72, 7.36, 8.23], [0.65, 1.2, 5.18], [4.39, 3.31, 7.74], [6.74, 4.36, 6.44], [8.31, 1.5, 10.01], [3.86, 6.39, 6.98], [8.23, 4.91, 4.14], [8.35, 10.38, 4.38], [3.62, 10.21, 1.54], [0.23, 5.21, 2.74], [4.43, 9.5, 6.46], [10.0, 7.54, 3.73], [7.19, 7.15, 0.09], [9.19, 8.19, 6.63], [6.96, 4.49, 9.6], [9.86, 0.55, 2.15], [5.02, 5.72, 4.5]], "Ge": [[2.81, 2.1, 3.55], [10.2, 6.38, 0.28], [3.44, 8.51, 9.13], [1.73, 6.62, 5.06], [0.3, 9.63, 10.05], [2.57, 1.59, 9.53], [3.1, 4.69, 2.06], [1.46, 4.34, 8.6]], "O": [[8.03, 0.97, 5.74], [7.86, 1.62, 8.25], [8.34, 6.63, 3.75], [4.61, 4.77, 2.98], [9.98, 7.98, 9.86], [9.22, 4.15, 2.93], [3.9, 6.8, 8.83], [9.51, 1.85, 1.03], [3.53, 1.83, 8.09], [6.69, 8.31, 9.26], [1.68, 3.08, 9.78], [1.93, 5.42, 3.07], [1.96, 6.87, 6.88], [3.22, 5.35, 0.51], [6.65, 2.53, 2.35], [6.09, 5.8, 10.5], [4.4, 2.3, 4.23], [1.77, 8.33, 9.6], [3.12, 9.49, 7.65], [1.32, 8.12, 4.19], [5.85, 2.81, 6.76], [9.79, 6.66, 7.33], [1.45, 0.29, 9.04], [5.22, 5.3, 6.38], [3.04, 4.57, 7.74], [1.88, 10.43, 5.48], [6.79, 9.4, 4.28], [6.49, 4.47, 4.43], [2.69, 3.0, 2.05], [0.9, 5.9, 9.35], [10.35, 6.91, 2.05], [5.22, 4.02, 9.14], [0.09, 3.98, 7.62], [5.81, 10.29, 7.15], [10.11, 0.64, 3.91], [0.11, 0.99, 6.84], [9.48, 0.2, 9.41], [8.28, 9.44, 7.42], [4.38, 9.25, 10.39], [5.68, 7.22, 3.95], [8.51, 5.98, 10.46], [8.47, 4.44, 5.79], [0.4, 9.94, 1.26], [9.23, 8.73, 4.83], [7.96, 3.3, 10.41], [5.32, 10.37, 2.14], [6.79, 8.29, 1.3], [7.49, 7.43, 6.32], [3.5, 8.72, 2.55], [4.15, 9.48, 4.78], [0.13, 5.97, 4.57], [4.99, 7.9, 6.93], [7.6, 4.8, 8.01], [6.94, 0.55, 0.18], [0.3, 8.89, 7.37], [2.56, 0.47, 2.94], [3.34, 1.03, 0.43], [8.19, 0.13, 2.59], [1.54, 2.59, 4.62], [0.07, 4.68, 0.97], [3.41, 6.21, 5.12]]}}, "density": {"method": "The volume that VASP's r²SCAN+rVV10 gave after the learned potential's quench.", "known_error": "It was 4% from the measured density (root mean square) in 45 oxide glasses and dense films.", "g_per_cm3": 3.4}, "thermal_conductivity": {"method": "Calculated by the harmonic theory of Allen and Feldman, in r²SCAN+rVV10 without spin, by our plane-wave PAW DFT code. That relaxed the cell's atoms again at its volume, to 0.003 eV/Å, and found its force constants by perturbation theory, at 500 eV and Γ. They were interpolated to 4×4×4 wavevectors, with the long-ranged forces of the Born charges. A mode's diffusivity sums its couplings to the others by the heat flux, and we gave that sum's delta function a Gaussian's standard deviation of 1.5 meV, which is four spacings of the lower half of the modes. The modes have Bose–Einstein statistics, and the structure is frozen at every temperature. Anharmonicity, the long free paths of sound waves, any electrons' heat and a film's interfaces are left out.", "known_error": "It usually reads low, and it failed its check on films. For about 55 bulk oxide glasses at room temperature, it gave a median 0.8 of the measured value, and 0.65 to 1.1 for eight in ten. About a quarter of those were measured as diffusivities, which we multiplied by our own heat capacities. For 19 oxide and nitride films the median was 0.8 too, but that range was 0.5 to 1.6, and it predicted the changes between one laboratory's films no better than assuming none. In–Zn and In–Ga–Zn oxides read 0.45 to 0.75, and no oxide of Hf or Zr could be checked. Other temperatures are nearly unchecked, and the cold values can be much lower still, as Si₃N₄'s was at 100 K.", "at_300_k_w_per_m_k": 1.12, "along_x_y_and_z_at_300_k_w_per_m_k": [1.26, 0.992, 1.1], "by_temperature_w_per_m_k": {"100 K": 0.466, "150 K": 0.705, "200 K": 0.886, "250 K": 1.02, "300 K": 1.12, "400 K": 1.25, "500 K": 1.32, "600 K": 1.37}}, "dielectric_response": {"method": "Perturbation theory in r²SCAN+rVV10 by our DFT code, on a shifted 2×2×2 mesh, with the ions' part from the harmonic modes at Γ. One soft mode can dominate that part in a cell.", "known_error": "These weren't themselves checked against measurements. In 356 oxide cells both constants were a median 2% above those of a method in VASP, whose static constant erred by about 25% against measured oxides. That one was 1.6 to 1.8 times too high for five of nine films with much La or Zr, and only 0.4 to 0.6 of the four highest measured constants, those of Nb₂O₅, SrTa₂O₆, LaLuO₃ and a bismuth borate.", "electronic_dielectric_constant": 2.82, "static_dielectric_constant": 7.8, "mean_born_charges_e": {"Al": 2.75, "Ge": 3.33, "O": -1.79}}, "run_times": ["r²SCAN+rVV10 relaxation, perturbation theory with a field and Allen–Feldman sums in our DFT code (99 atoms): 406 s on 16 vCPUs (AMD EPYC)."]}